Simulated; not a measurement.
{"formula": "Er3GaS6", "space_group": "Cmc2_1", "property": "lattice thermal conductivity", "of": {"temperature_K": 600}, "method": {"name": "the phonons' Boltzmann equation with three-phonon, four-phonon and isotope scattering, and wave-like tunnelling between branches, on forces from r²SCAN", "program": "Our DFT code, phono3py 4.13 and FourPhonon 1.3, with our own scripts for the force constants", "known_error": "In our test of r²SCAN near 300 K on 44 crystals that are bonded in three dimensions, it lay typically 13% above single crystals' measured values and 50% above polycrystals', and one in ten was off by a factor of 2."}, "notes": ["The conductivity is a mean over directions, for the perfect lattice as it is at 0 K, whether or not that survives to this temperature.", "The force constants were fitted to the forces in 70 randomly displaced supercells, with Born charges found by perturbation theory in our DFT code with r²SCAN.", "The strongest bonds set the cubic forces' share, which says little of a loosely held atom.", "The carriers' medians are weighted by the heat that each mode carries, and that of the free path needn't be the product of the other two. These medians follow whichever modes still carry the heat, so more scattering can raise them.", "Branches are counted from the lowest at each wavevector.", "The phonons' mesh has 270 wavevectors, and a listed mode's share of the heat is that of all its equivalent wavevectors together. The modes nearest Γ also stand for the longer waves that the mesh misses, so their shares, and those of the lowest frequencies, depend on the mesh.", "Tunnelling between branches is in the conductivity, and is left out of the shares of the heat and of the medians.", "The 4f levels of Er, which scatter phonons and hold heat in a real crystal, are left out.", "An element's sites are numbered in the order in which the structure lists them.", "Wavevectors q are in the reciprocal axes of the conventional cell.", "Our tests of these vibrations against measurement had no crystal with a partly filled 4f shell in the core.", "The remaining notes are on the crystal's structure and ground state.", "Er is calculated as trivalent, with its 4f electrons held in the core, so their moment and levels are left out. Its PAW file is pslibrary's, regenerated with an added f projector that was set by agreement with VASP.", "The gap in r²SCAN is usually too narrow, but the 4f levels that are left out, above all Pr's and Tb's, can really lie inside a wide gap, and make the real one narrower still."], "values": {"conductivity_W_per_m_K": 1.7, "conductivity_by_axis_W_per_m_K": {"a": 1.8, "b": 1.3, "c": 1.9}, "isotopically_pure_conductivity_W_per_m_K": 1.7, "conductivity_in_100_nm_grains_W_per_m_K": 1.2, "conductivity_by_axis_within_one_100_nm_grain_W_per_m_K": {"a": 1.3, "b": 1.1, "c": 1.4}, "frequency_below_which_heat_is_carried_in_100_nm_grains_cm-1": {"50%": 43, "90%": 112}, "percent_of_heat_by_the_lowest_three_branches_in_100_nm_grains": 74, "lattice_thermal_diffusivity_mm2_per_s": 0.92, "isochoric_heat_capacity_MJ_per_m3_K": 1.82, "heat_carriers": {"median_free_path_nm": 29, "median_speed_km_per_s": 2.4, "median_lifetime_ps": 12, "percent_of_heat_capacity_that_carries_half_the_heat": 0.44}, "frequency_below_which_heat_is_carried_cm-1": {"50%": 38, "90%": 91}, "percent_of_heat_by_frequency_cm-1": {"0 to 40": 57, "40 to 60": 25, "60 to 80": 7, "80 to 100": 4, "100 to 120": 2, "120 to 140": 1, "over 140": 5}, "percent_of_heat_by_branch": {"1": 19, "2": 32, "3": 30, "4": 3, "5": 2, "6": 1, "7 to 60": 13}, "modes_that_carry_the_most_heat": [{"branch": 3, "at": "q = (1/5, 0, 0)", "equivalent_wavevectors": 2, "frequency_cm-1": 32, "speed_km_per_s": 5.0, "lifetime_ps": 36, "percent_of_heat": 7.0}, {"branch": 3, "at": "q = (0, 0, 1/9)", "equivalent_wavevectors": 2, "frequency_cm-1": 29, "speed_km_per_s": 4.9, "lifetime_ps": 38, "percent_of_heat": 6.5}, {"branch": 2, "at": "q = (1/5, 0, 1/9)", "equivalent_wavevectors": 4, "frequency_cm-1": 25, "speed_km_per_s": 2.8, "lifetime_ps": 43, "percent_of_heat": 4.8}, {"branch": 3, "at": "q = (1/5, 0, 1/9)", "equivalent_wavevectors": 4, "frequency_cm-1": 39, "speed_km_per_s": 4.4, "lifetime_ps": 14, "percent_of_heat": 3.7}, {"branch": 2, "at": "q = (0, 1/3, 1/9)", "equivalent_wavevectors": 4, "frequency_cm-1": 29, "speed_km_per_s": 2.8, "lifetime_ps": 26, "percent_of_heat": 3.5}, {"branch": 2, "at": "q = (1/5, 1/3, 1/9)", "equivalent_wavevectors": 8, "frequency_cm-1": 32, "speed_km_per_s": 2.4, "lifetime_ps": 19, "percent_of_heat": 3.1}, {"branch": 2, "at": "q = (1/5, 1/3, 0)", "equivalent_wavevectors": 4, "frequency_cm-1": 29, "speed_km_per_s": 2.7, "lifetime_ps": 24, "percent_of_heat": 3.0}, {"branch": 3, "at": "q = (0, 1/3, 0)", "equivalent_wavevectors": 2, "frequency_cm-1": 38, "speed_km_per_s": 4.3, "lifetime_ps": 13, "percent_of_heat": 2.7}], "heat_capacity_weighted_anharmonic_linewidth_percent_of_frequency": 3.5, "cubic_forces_at_classical_thermal_displacements_percent_of_harmonic": 25, "four_phonon_percent_of_heat_carrying_phonons_scattering": 10, "tunnelling_percent_of_conductivity": 16}, "structure": {"cell": {"a": 10.581, "b": 13.147, "c": 6.39}, "sites": [["Er", "4a", 0, 0.0975, 0], ["Er", "8b", 0.1849, 0.4006, 0.09], ["Ga", "4a", 0, 0.2987, 0.6259], ["S", "4a", 0, 0.2826, 0.2739], ["S", "4a", 0, 0.4596, 0.7726], ["S", "8b", 0.1659, 0.232, 0.8067], ["S", "8b", 0.1628, 0.0311, 0.2936]], "relaxed_in": "r²SCAN", "starting_structure": "a measured one from the Crystallography Open Database"}, "ground_state": {"method": "r²SCAN", "program": "our DFT code", "energy_above_hull_meV_per_atom": 0, "magnetic_order_without_4f_moments": "none"}, "notes_on_the_results": {"notes": ["The conductivity would be 9% higher without four-phonon scattering, and unchanged in the relaxation-time approximation.", "Our own correction for the longest sound waves, which phono3py's mesh samples poorly, gives 15% of the conductivity.", "The grains' walls are taken to scatter every phonon. The conductivity in grains includes 0.27 W/(m K) of tunnelling, which was calculated again with the walls' scattering added to the modes' widths. The values by axis within one grain include tunnelling.", "Tunnelling isn't calculated again for the mean values without four-phonon scattering and with one isotope of each element, but is held at 0.27 W/(m K).", "By the fitted force constants, the lowest optical mode at Γ is 69 cm⁻¹, with 91% of its kinetic energy on Er (85% on Er2); and the lowest mode of the waves that double the cell, at q = (1/2, 1/2, 0), is 43 cm⁻¹, moving the atoms mostly along c, with 79% of its kinetic energy on Er (47% on Er1 and 32% on Er2) and 18% on S (13% on S4). A mode can be low because its atoms are heavy, so these shares needn't show which atom is held most loosely.", "A separate calculation of its harmonic spectrum, by frozen waves, found no imaginary mode at its own wavevectors."]}, "run_times": {"this_property": ["Drawing of randomly displaced supercells: 2 s on 4 vCPUs (AMD EPYC).", "Our DFT code, r²SCAN single point, 74 runs: from 10 s (60 atoms, 6 k-points) to 43 s (100 atoms, 6 k-points) on 16 vCPUs (AMD EPYC), summing to 26 min.", "Our DFT code, r²SCAN DFPT permittivity and Born charges with their ground state (20 atoms, 48 k-points, 288-point k-mesh for the field's response in a reduced basis): 4.2 min on 16 vCPUs (AMD EPYC).", "phono3py and FourPhonon, phonon Boltzmann transport with three-phonon scattering and randomly sampled four-phonon processes, after a fit of force constants to given forces (20 atoms, 270 three-phonon q-points): 4.7 min on 16 vCPUs (AMD EPYC).", "Together these used 9.2 vCPU-hours."]}}